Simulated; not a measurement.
{"formula": "KSO2Cl", "space_group": "P2_1", "property": "Bader charges", "method": {"name": "r²SCAN, with Bader's analysis of the density", "program": "our DFT code", "known_error": "In our tests on over 100 crystals, our DFT code's and VASP's mean charges of an element differed by 0.01 e in the median, and by about 0.3 e at most, in perchlorates, where our DFT code's match a calculation with all the electrons."}, "notes": ["A Bader charge is not an oxidation state: in a salt it's usually smaller, and in an alloy it also counts how the atoms share the space.", "Our own script averages the atoms' charges, and gives any maximum of the density on a bond between two like atoms of a non-metal or metalloid to those atoms.", "The remaining notes are on the crystal's structure and ground state.", "The gap in r²SCAN is typically 20 to 30% too narrow, by our tests."], "structure": {"cell": {"a": 4.788, "b": 6.618, "c": 7.733, "beta": 109.35}, "sites": [["K", "2a", 0.1413, 0, 0.2827], ["S", "2a", 0.3941, 0.1099, 0.8863], ["Cl", "2a", 0.3263, 0.8109, 0.6744], ["O", "2a", 0.1171, 0.1028, 0.9264], ["O", "2a", 0.4002, 0.2751, 0.7621]], "relaxed_in": "r²SCAN", "starting_structure": "a calculated one, made by putting other elements into a structure from the Materials Project or the Crystallography Open Database and relaxing it with the learned potential PET-OMat"}, "values": {"mean_charges_e": {"K": 0.89, "S": 2.37, "Cl": -0.61, "O": -1.33}, "mean_basin_volumes_Å3": {"K": 21.5, "S": 14.1, "Cl": 35.8, "O": 19.5}}, "ground_state": {"method": "r²SCAN", "program": "our DFT code", "energy_above_hull_meV_per_atom": 46, "magnetic_order": "none"}, "notes_on_the_results": {"notes": ["The basins leave out 5% of the cell, where the density is under 0.001 electrons per bohr³."]}, "run_times": {"this_property": ["Our DFT code, r²SCAN single point with Bader charges (10 atoms, 162 k-points): 38 s on 4 vCPUs (Intel Xeon)."]}}